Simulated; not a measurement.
{"formula": "La2Zn3", "space_group": "Fdd2", "property": "orbital make-up of the electronic states", "method": {"name": "r²SCAN, with Löwdin's projections of the states", "program": "our DFT code", "known_error": "In our tests on 61 crystals, our DFT code and VASP agreed within 0.05 eV on a centre and 1 point on a share nine times in ten, but another choice of orbitals often changes a share by 10 to 60% of itself, and typically moves a centre by 0.1 eV, or by 0.3 for an early metal's d and 0.7 for a metal's p."}, "notes": ["Our DFT code projects the states on free atoms' orbitals, made orthogonal by Löwdin's method, and our own script averages over energy, so counts and shares are approximate.", "A shell's centre is the mean energy of the middle 80% of its filled states, over all its element's atoms, and its marks are the means around their 10% and 90% points. Its count includes its share of the bonds, so a formally empty shell has one too.", "In our tests against measurement (in arXiv:1505.05245 and arXiv:2007.11150), r²SCAN put the d states of Zn and Cd 1.6 to 3.2 eV too high.", "Energies are from the Fermi level, and states are counted down to −12 eV, or −17 for La 5d and Zn 3d. A shell may have gaps between its marks, so its centre is a mean and needn't be a level. Weight in a distant band can pull a mark far out, and the centre too.", "Densities of states are of both spins, and are converged to about 5%, except beside narrow peaks and in dips. Those at the Fermi level are averaged over about 0.1 eV, so beside a steep edge they take in its tail.", "The rest of the states lies in shells that aren't named, such as most elements' outer s, or in no orbital, as between the atoms. Most metals' empty p shells aren't projected on, so their neighbours' counts and shares take in part of that weight.", "The d shell of La is wide enough to take in part of the neighbours' states, so its weight in the filled states and at the Fermi level can be too high.", "The f shell of La is empty in the free atom, so its count is mixed in from other states, and its weight in the filled states and at the Fermi level depends much on the projection."], "values": {"filled_shells": {"La 5d": {"electrons_per_atom": 2.7, "centre_eV": -1.43, "lower_mark_eV": -5.1, "upper_mark_eV": -0.1}, "La 4f": {"electrons_per_atom": 0.2, "centre_eV": -0.94, "lower_mark_eV": -4.4, "upper_mark_eV": -0.1}, "Zn 3d": {"electrons_per_atom": 9.9, "centre_eV": -7.18, "lower_mark_eV": -7.5, "upper_mark_eV": -6.8}}, "states_at_the_fermi_level_per_eV_per_atom": 0.98, "mean_states_per_eV_per_atom_in_ranges_from_the_fermi_level": {"−1.5 to 0 eV": 0.76, "−0.3 to 0 eV": 1.16, "0 to 0.3 eV": 0.72, "0 to 1.5 eV": 0.81}, "shares_at_the_fermi_level_percent": {"La 5d": 64, "La 4f": 6, "Zn 3d": 1, "the rest": 28}, "states_at_the_fermi_level_per_eV_per_atom_of_its_element": {"La 5d": 1.59, "La 4f": 0.16, "Zn 3d": 0.014}}, "structure": {"cell": {"a": 9.842, "b": 16.201, "c": 5.961}, "sites": [["La", "16b", 0.085, 0.2031, 0], ["Zn", "8a", 0, 0, 0.2329], ["Zn", "16b", 0.083, 0.1252, 0.4922]], "relaxed_in": "r²SCAN", "starting_structure": "a calculated one from the Alexandria database"}, "ground_state": {"method": "r²SCAN", "program": "our DFT code", "energy_above_hull_meV_per_atom": 67, "magnetic_order": "none"}, "notes_on_the_results": {"notes": ["Within 1.5 eV of the Fermi level the density of states, per eV and atom and averaged over about 0.1 eV, is highest (1.26) at +0.85 eV. It stays above half of that from +0.33 to +1.23 eV. Within 1.5 eV of the Fermi level it is lowest (0.33) at +1.40 eV.", "The remaining notes are on the crystal's structure and ground state.", "Another structure of this formula, one from Alexandria in space group Cmcm, lies 33 meV per atom below the crystal."]}, "run_times": {"this_property": ["Our DFT code, r²SCAN single point with density of states (10 atoms, 7×7×7 k-mesh, 14×14×14 k-mesh for the density of states): 2.2 min on 16 vCPUs (Intel Xeon)."]}}